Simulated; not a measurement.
{"formula": "BiVO4", "space_group": "I4_1/a", "property": "relaxed structure and ground state", "method": {"name": "optB88-vdW", "program": "VASP 6.6.1", "in_general": "The crystal is relaxed with density functional theory in VASP, a plane-wave PAW code, using optB88-vdW, a nonlocal van der Waals functional, with spin. DFT starts from a learned potential's guess (PET-MAD or PET-OMat) where that lies near the starting structure, and from the starting structure too where the guess goes far. A few collinear magnetic orders are tried wherever a moment survives, and the relaxation keeps the starting symmetry unless such an order lowers it. All this is at 0 K, for perfectly ordered crystals, without zero-point energy, spin–orbit coupling or a Hubbard U. VASP gives the energies, forces and stresses, and our own optimiser moves the atoms and the cell, with the stress corrected for the finite cutoff.", "caveats": ["Spin–orbit coupling, which is left out, may narrow this gap. In our tests on 266 insulators with bismuth, pooled over methods from PBE and r²SCAN to hybrids and G₀W₀, it took 0.45 eV off the gap in the median, and up to 1.7."]}, "values": {"volume_Å3_per_atom": 12.95, "density_g_per_cm3": 6.92, "formation_energy_eV_per_atom": -2.19, "band_gap_eV": 2.16, "least_direct_gap_eV": 2.22, "magnetic_order": "none"}, "structure": {"origin_choice": 2, "cell": {"a": 5.151, "c": 11.709}, "sites": [["Bi", "4a", 0, 0.25, 0.125], ["V", "4b", 0, 0.25, 0.625], ["O", "16f", 0.1393, -0.0008, 0.2962]], "relaxed_in": "optB88-vdW", "starting_structure": "a calculated one from the Materials Project", "before_relaxation": {"space_group": "I4_1/a", "origin_choice": 2, "cell": {"a": 5.122, "c": 11.592}, "sites": [["Bi", "4a", 0, 0.25, 0.125], ["V", "4b", 0, 0.25, 0.625], ["O", "16f", 0.141, 0, 0.2959]]}}, "measured": ["Measured at 295 K, in space group C2/c: a = 7.247 Å, b = 11.697 Å, c = 5.090 Å and β = 134.22° (Sleight et al., Materials Research Bulletin, 1979; COD 9013437). The relaxed volume is 0.5% larger. The relaxed crystal is more symmetric than the measured one: its cell's shape differs by strains of up to 1.1%, and its atoms are displaced by up to 0.10 Å."], "notes_on_the_results": {"notes": ["Relaxed BiVO₄: space group I4_1/a, 12 atoms in the primitive cell, 12.95 Å³ per atom, 6.92 g/cm³", "Neighbours: Bi has 8 O (4 at 2.44 and 4 at 2.49 Å) [BiO₈ triangular dodecahedron]. V has 4 O at 1.74 Å [VO₄ tetrahedron, angles 106 to 116°]. O has 1 V at 1.74 Å and 2 Bi at 2.44 and 2.49 Å. The shortest Bi–V distance is 3.64 Å, Bi–Bi 3.90 Å and V–V 3.90 Å.", "Formation energy: −2.190 eV per atom, from rhombohedral Bi (space group R-3m), bcc V (space group Im-3m) and O₂ molecules.", "Magnetism: no moments survive from a start with parallel spins.", "Band gap (optB88-vdW): 2.16 eV, indirect, from a point near k = (0.3, 0.38, 0) to a point near k = (0.09, 0.5, 0). At their nearest, the two edges' k-points lie 0.29 Å⁻¹ apart. The least direct gap is 2.22 eV, at a point near k = (0.11, 0.46, 0). Spin–orbit coupling, which is left out, may narrow this gap. In our tests on 266 insulators with bismuth, pooled over methods from PBE and r²SCAN to hybrids and G₀W₀, it took 0.45 eV off the gap in the median, and up to 1.7. Here k is in the reciprocal axes of the conventional cell."]}, "run_times": {"this_calculation": ["The learned potential PET-OMat, first guess at the structure, which DFT may not use (12 atoms): 10 s on 4 vCPUs (AMD EPYC).", "VASP, optB88-vdW single point, 2 runs (12 atoms): 58 s (32 k-points, spin-polarised, light settings) and 83 s (128 k-points) on 16 vCPUs.", "The learned potential PET-OMat, finite-difference Hessian to precondition DFT's relaxation (12 atoms): 11 s on 4 vCPUs (AMD EPYC).", "VASP, optB88-vdW relaxation (12 atoms, 32 k-points, 4 steps): 2.0 min on 16 vCPUs (AMD EPYC).", "VASP, optB88-vdW single point with band energies (12 atoms, 75 k-points, bands at 132 k-points): 3.6 min on 16 vCPUs (AMD EPYC).", "Together these used 2.1 vCPU-hours."]}}